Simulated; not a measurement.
{"defect": "one of the stack's own Si–Si bonds", "place": "1.9 Å into the Si from interface 2, Si(110) under SiO₂", "stack": "SiO₂ on Si(110) (model 2)", "series": ["the bonds between two cations or two anions in one stack, in a stack of SiO₂ on Si(110) (model 2)"], "model": "The clean cell has 230 atoms and is 10.9 × 11.5 Å in the plane. It repeats 20 Å of Si and 10 Å of amorphous SiO₂, with no vacuum. In the plane the Si has r²SCAN's lattice constant (a = 5.444 Å). The film is one small, fully bonded network of about 2.4 g/cm³, which stands in for the glass. The channel's atoms with one, two and three bonds to O number 5, 1 and 6 at interface 1, and 3, 2 and 6 at interface 2. The cell is one of 48 networks that were annealed by switching bonds under a model of springs, with four H atoms on chosen sorts of site. The learned potential PET-MAD relaxed the lowest, and r²SCAN chose among eight for a low energy, a clean gap, a small field in the channel and a usual density. The cell was aged until 47 anneals and pushes with PET-MAD proposed nothing that r²SCAN put 0.01 eV lower. r²SCAN then relaxed its atoms and its period. A real interface has many local structures, and this is only one.", "method": "Plane-wave PAW DFT in our DFT code, with waves that fade out about a cutoff of 510 eV and end at 561, the one k-point (¼, ¼, ¼) and 0.01 eV of Gaussian smearing. The meta-GGA r²SCAN and the screened hybrid HSE06 each relaxed all the atoms, at a fixed lattice. The learned potential PET-MAD, which knows no charge, relaxed 44 starts near this site and proposed 10 forms. Rough neutral single points, and then the relaxed states' orbitals, suggested which charges could be stable with the Fermi level between about -1.6 and 2.7 eV on HSE06's scale below. No charge past ±4 was tried, nor past ±2 in a cell that differs from the clean one only by an O atom or an added H. r²SCAN relaxed the likeliest forms, and some that were built by rule, with the charge +2, +1 or 0. In each charge that it held, it also relaxed any new form among the lowest two that another learned potential found from those forms and 32 or more distortions. That search had two rounds, whose starts and forms are counted together, repeats included. The second had more and other distortions, and handed up to twice as many forms to r²SCAN. HSE06 relaxed the lowest of them and further starts, with the charge 0. Each charge's lowest state was then solved again, in every functional, with a free spin and a search for lower electronic states. A charge counts only if it stays at the defect. Its periodic images are removed by this study's own solution of Komsa and Pasquarello's model, with a Gaussian charge and a fitted dipole between layers of calculated permittivity, lined up at the far atoms. As a check, HSE06 relaxed each state again in a cell of twice the area, without that search. A layer's band edges are calculated apart, in the same functional on a k-mesh, and lined up by the potential at its inner atoms. They are the bulk material's, and lack a thin layer's confinement, though a monolayer's are those of the lone sheet. A crystal's have r²SCAN's shift from spin–orbit coupling, which nothing else has, and a glass's lie in the tails of its bands. No energy has vibrations or temperature.", "known_errors": "Against 10 measured levels of dangling bonds at Si and SiC under SiO₂, HSE06 was 0.58 eV off on average (28% of the gap). That failed our check, as it did no better between like cases than predicting no change. On Si its +1/0 levels were on average 0.31 eV too low (28%), and its 0/−1 levels 0.13 eV too high (12%). On SiC those of a C adatom over a second-layer C, which may not be the measured centre, were 2.01 eV too high (62%). Against 46 measured levels of main-group defects in bulk crystals, placed in the middle of such stacks' channels, HSE06 gave a value for 43, and was 0.13 eV off on average (7% of the gap). That missed our marks, but beat predicting no change between like cases. Against 24 measured levels of transition metals placed likewise, HSE06 was 0.18 eV off on average (13% of the gap). That passed our check. Against 9 measured levels in insulators, which are less surely assigned, HSE06 gave a value for 7, and was 0.54 eV off on average (8% of the insulator's calculated gap), mostly too low. That missed our marks, but beat predicting no change between like cases. Against 36 measured valence offsets at insulators, HSE06 was 0.73 eV off on average (36% of their size), mostly too low. That missed our marks, but beat predicting no change between like cases. HSE06's isotropic hyperfine couplings were a median of 22% from 9 measured ones. That missed our marks, but beat predicting no change between like cases. This stack's HSE06 barrier for holes from Si into amorphous SiO₂, as a mean over its interfaces, is 0.81 eV (18%) under the median of 4 laboratories' measurements. This stack's HSE06 barrier for electrons from the valence edge of Si into amorphous SiO₂, as a mean over its interfaces, is 0.43 eV (10%) under the median of 2 laboratories' measurements. A 4×4 k-mesh moved r²SCAN's formation energies of seven defects by up to 0.03 eV (about 1%) in a stack on Si that is 12 Å wide, and a Si vacancy's by 0.18 eV (about 5%) in one of 11 Å. The search for forms had one round unless the method says two, and it can miss a lower one, above all in a glass. After one round, a harder search put some charge over 0.1 eV lower in r²SCAN in 18 of 70 random defects, by 0.55 eV on average (19% of those formation energies) and up to 1.3. After two, a third round did so in 8 of 50 others, by 0.47 eV on average (23% of those formation energies) and up to 1.0. A state with fewer than two unpaired electrons had our DFT code's light search for lower electronic states, and its standard one lowered none of 180 such states. In 139 defects, VASP's r²SCAN levels on the same structures differed by 0.02 eV on average (0.8% of the first layer's HSE06 gap).", "notes": ["The clean stack has this site as it stands, so the formation energies are only those of charging or reshaping it.", "Other charges were tried only in r²SCAN, which gave none that HSE06 took up. This cell can't show a shallow level."], "conventions": "Edges, levels and orbitals count from each functional's own valence edge of Si, where that layer comes nearest to the defect. A formation energy has the Fermi level there. Atoms keep their numbers in the clean stack. The near atoms' places count from the defect's centre, with z across the layers. Each is at its periodic image nearest that, so a bond may cross the cell's edge. An IAO charge is an atom's charge in our DFT code's intrinsic atomic orbitals.", "the_site_in_the_clean_stack_in_HSE06": {"atoms": [{"atom": "Si2", "bonds_angstrom": ["O 1.639", "Si 2.313", "Si 2.333", "Si 2.335"], "bond_angles_degrees": [97.2, 106.5, 108.7, 109.1, 117.0, 117.5], "iao_charge": 0.49}, {"atom": "Si157", "bonds_angstrom": ["O 1.633", "O 1.641", "Si 2.333", "Si 2.365"], "bond_angles_degrees": [102.2, 106.9, 107.0, 110.2, 112.5, 117.8], "iao_charge": 1.03}]}, "band_edges_eV": {"HSE06": {"Si": {"valence": 0.0, "conduction": 1.13}, "amorphous SiO₂": {"valence": -3.71, "conduction": 3.77}}, "HISS": {"Si": {"valence": 0.0, "conduction": 1.41}, "amorphous SiO₂": {"valence": -4.19, "conduction": 4.35}}, "TASK": {"Si": {"valence": 0.0, "conduction": 1.0}, "amorphous SiO₂": {"valence": -3.55, "conduction": 4.95}}, "r²SCAN": {"Si": {"valence": 0.0, "conduction": 0.76}, "amorphous SiO₂": {"valence": -3.14, "conduction": 3.23}}, "G₀W₀ from HSE06, in the bulk crystal, on HSE06's scale, with no like correction to the defect's levels": {"known_error": "G₀W₀'s edges aren't shown to be better than the hybrids'. It has no vertex terms or vibrations, its gap of Si is 1.41 eV, or 26% over the 1.12 measured at room temperature, and a start from r²SCAN made seven crystals' gaps 6 to 15% narrower.", "Si": {"valence": -0.55, "conduction": 0.86}}}, "lowest held charges as the Fermi level rises through the gap of Si": {"HSE06": ["0"], "HISS": ["0"], "TASK": ["0"], "r²SCAN": ["0"]}, "charge_states": [{"charge": "0", "formation_energy_eV": {"HSE06": 0.0, "HISS": 0.0, "r²SCAN": 0.0}, "in_HSE06": {"net_spin_moment_mu_B": 0, "atoms": [{"atom": "Si2", "bonds_angstrom": {"O220": 1.638, "Si6": 2.313, "Si157": 2.333, "Si15": 2.335}, "bond_angles_degrees": [97.3, 106.5, 108.7, 109.1, 117.0, 117.5], "iao_charge": 0.49, "iao_charge_in_the_clean_stack": 0.49}, {"atom": "Si157", "bonds_angstrom": {"O178": 1.633, "O206": 1.641, "Si2": 2.333, "Si22": 2.364}, "bond_angles_degrees": [102.2, 106.9, 107.1, 110.2, 112.5, 117.8], "iao_charge": 1.03, "iao_charge_in_the_clean_stack": 1.03}], "distances_across_the_defect_angstrom": {"Si2–Si157": 2.33}, "largest_move_of_a_host_atom_angstrom": {"within 5 Å": 0.0, "beyond": 0.0}, "included_correction_for_periodic_images_eV": 0.0, "near_atoms_angstrom": {"Si2": [-0.75, 0.88, 0.15], "Si157": [0.75, -0.88, -0.15], "O178": [-0.23, -2.08, -0.68], "O220": [-1.9, 0.82, -1.02], "O206": [1.84, -0.59, -1.34], "Si6": [0.47, 2.83, -0.12], "Si22": [1.86, -1.19, 1.91], "Si15": [-2.19, 0.75, 1.98], "Si112": [-2.45, 0.12, -2.33], "Si136": [-0.92, -3.42, -0.07], "Si139": [3.0, 0.36, -1.99], "Si16": [1.87, 2.68, 1.81], "O221": [-1.37, 0.12, -3.49], "Si13": [3.23, 0.74, 1.83], "O227": [-2.83, -1.43, -2.15], "Si150": [1.27, 2.92, -2.36], "Si26": [-0.86, 0.75, 3.9], "Si154": [-0.91, 4.67, -0.08], "Si14": [-3.59, 2.65, 1.77]}}, "change of HSE06's formation energy in a cell of twice the area, eV": 0.0}], "charges_tried_and_not_held": {"r²SCAN": {"+2": "a hole lay in the stack's own filled states, wholly or in part", "+1": "a hole lay in the stack's own filled states, wholly or in part"}}, "run_times": ["r²SCAN relaxation in our DFT code, 9 runs (230 atoms): 39 to 292 s each on 16 vCPUs (AMD EPYC, Intel Xeon).", "search of the defect's forms with the learned potential PET-MAD, 2 runs (230 atoms): 205 to 250 s each on 16 vCPUs (Intel Xeon).", "r²SCAN single point with a search for lower states in our DFT code, 2 runs (230 atoms): 89 to 93 s each on 16 vCPUs (AMD EPYC).", "r²SCAN rough single points on the proposed forms in our DFT code, 2 runs (230 atoms): 17 to 55 s each on 16 vCPUs (AMD EPYC).", "relaxations with a learned potential, and not DFT, 2 runs (230 atoms): 6 to 7 s each on one shared H100.", "HSE06 relaxation in our DFT code, 2 runs (230 atoms): 251 to 413 s each on 16 vCPUs (AMD EPYC, Intel Xeon).", "HSE06 single point with a search for lower states in our DFT code, 2 runs (230 atoms): 26 to 35 s each on one H200.", "HISS single point with a search for lower states in our DFT code, 2 runs (230 atoms): 43 to 55 s each on one H200.", "TASK single point with a search for lower states in our DFT code, 2 runs (230 atoms): 103 to 156 s each on 16 vCPUs (AMD EPYC, Intel Xeon).", "HSE06 relaxation in our DFT code, 2 runs (460 atoms): 23 to 27 s each on one H200."]}